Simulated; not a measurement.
{"formula": "Sr2ZnAs2", "space_group": "P-6m2", "property": "relaxed structure and formation energy", "method": {"name": "r²SCAN+rVV10", "program": "dft"}, "notes": ["A learned potential took the relaxation's first steps, and DFT finished it. No distortion of lower symmetry was looked for, except any that an order of spins or orbitals brings, so the crystal may be unstable against one.", "The hull is built from a list of measured and predicted phases of these elements, in the same method. Most of those were relaxed by a learned potential and then loosely by DFT, which in a few left the potential's cell as it was.", "A label such as As1 counts that element's sites, in the structure's order."], "caution": "Some of these results are doubtful; see the notes after them.", "values": {"formation_energy_eV_per_atom": -0.999, "energy_above_hull_meV_per_atom": 160, "cohesive_energy_eV_per_atom": 3.34, "band_gap_eV": 0.0, "states_at_fermi_level_per_eV_per_atom": 0.11, "unenhanced_sommerfeld_coefficient_mJ_per_K2_per_mol_of_atoms": 0.26, "density_g_per_cm3": 4.77, "volume_Å3_per_atom": 27.19, "magnetic_order": "none", "dimensions_of_bonding": 3, "is_polar": false, "nearest_neighbours_Å": {"Zn–As": 2.5, "Sr–As": 3.04}, "neighbours": {"Sr": "6 As (3 at 3.04 and 3 at 3.51 Å), 1 Sr at 3.47 Å and 3 Zn at 3.51 Å [SrAs₆ octahedron, uneven bonds, angles 76 to 96°]", "Zn": "3 As at 2.50 Å [ZnAs₃ trigonal plane]", "As1": "6 Sr at 3.04 Å", "As2": "3 Zn at 2.50 Å and 6 Sr at 3.51 Å"}, "lowest_mixture_of_other_formulas": [{"formula": "Sr5As4", "space_group": "Cmce", "share_of_atoms": 0.586, "formation_energy_eV_per_atom": -1.361, "structure_is_by_analogy": true}, {"formula": "SrZn2As2", "space_group": "P-3m1", "share_of_atoms": 0.349, "formation_energy_eV_per_atom": -0.813, "structure_is_from": "the Materials Project"}, {"formula": "Sr4Zn51", "space_group": "R-3", "share_of_atoms": 0.065, "formation_energy_eV_per_atom": -0.218, "structure_is_from": "the Materials Project"}], "energy_above_that_mixture_meV_per_atom": 97}, "structure": {"cell": {"a": 4.323, "c": 8.402}, "sites": [["Sr", "2g", 0, 0, 0.2936], ["Zn", "1c", "1/3", "2/3", 0], ["As", "1d", "1/3", "2/3", 0.5], ["As", "1e", "2/3", "1/3", 0]], "relaxed_in": "r²SCAN+rVV10", "before_relaxation": {"source": "a calculated one from the Materials Project", "space_group": "P-6m2", "cell": {"a": 4.38, "c": 8.566}, "sites": [["Sr", "2g", 0, 0, 0.2945], ["Zn", "1c", "1/3", "2/3", 0], ["As", "1d", "1/3", "2/3", 0.5], ["As", "1e", "2/3", "1/3", 0]]}}, "notes_on_the_results": {"notes": ["The states at the Fermi level are averaged over about 0.1 eV. Its bands overlap so little that this average may be what gives it most of them, so they and the Sommerfeld coefficient are only rough.", "Through its 6 As, Sr shares faces with 2 Sr, edges with 6 Sr and 3 Zn, and corners with 12 Sr (Sr–As–Sr 132 to 138°) and 3 Zn. Through its 3 As, Zn shares edges with 6 Sr, and corners with 6 Sr and 6 Zn (Zn–As–Zn 120°).", "The formation energy is relative to fcc Sr (ferromagnetic in r²SCAN+rVV10, unlike the real metal; the moments lower that metal by about 8 meV per Sr atom), hcp Zn and grey As.", "The crystal lies 160 meV per atom above another structure of this formula, one built by analogy with a form of Ba₂ZnAs₂, in space group Ibam. That structure has a formation energy of −1.158 eV per atom and 26.5 Å³ per atom, and is listed with 10 atoms in its primitive cell. On its own mesh of k-points, that structure's gap is 0.8 eV in r²SCAN+rVV10 (a full calculation, which looks between those k-points, may find it up to 1 eV narrower, or closed).", "No moments survive from a start with parallel spins.", "It has no gap, as the valence and conduction bands overlap, by at least 0.13 eV.", "Its bands, in r²SCAN+rVV10, touch or overlap only slightly, and that functional can close a real gap."], "on_the_method": {"known_error": "On compounds with a large volume per atom in our tests, it missed measured formation enthalpies by 0.06 eV per atom and volumes by 1.7% on average. Its competing phases and elements may have used any of our builds. Put on one zero, their energies agreed within 0.13 meV per atom in nine of ten, but about one magnetic run in fifty ended in another state."}}, "run_times": {"relaxation_and_ground_state": ["The learned potential PET-MAD, first guess at the structure, which DFT may not use (5 atoms): 10 s on 4 vCPUs (Intel Xeon).", "r²SCAN+rVV10 single point, 4 runs (5 atoms): from 7 s (81 k-points, spin-polarised) to 13 s (864 k-points) on 4 vCPUs (AMD EPYC), summing to 37 s.", "r²SCAN+rVV10 relaxation (5 atoms, 405 k-points, 5 steps): 14 s on 4 vCPUs (AMD EPYC).", "r²SCAN+rVV10 single point with band energies, 3 runs (5 atoms, 405 k-points): from 9 s (bands at 10 k-points) to 14 s (bands at 147 k-points) on 4 vCPUs (AMD EPYC), summing to 33 s.", "r²SCAN+rVV10 single point with band energies (5 atoms, 405 k-points, bands at 427 k-points): 11 s on 16 vCPUs (AMD EPYC).", "Together these used 9.2 vCPU-minutes."]}}